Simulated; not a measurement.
{"formula": "Ba2La3Cu2CmO10", "space_group": "Amm2", "property": "effective masses", "method": {"name": "r²SCAN without spin–orbit coupling or phonons, as the bare bands' conductivity masses, averaged over each edge's carriers at 300 K", "program": "The DFT code and BoltzTraP2 26.3.1"}, "notes": ["A carrier's mass is the harmonic mean over directions.", "The distance to the next band is the least at one k-point, among the states within 0.1 eV of the edge.", "A density-of-states mass is that of one band with both spins which would hold as many carriers.", "The moments are held in their order, which a real crystal may have lost at 300 K. Another order, even of nearly the same energy, can halve or double a heavy mass.", "Values are capped at 50 mₑ. A heavier mass is only rough, and the interpolation's noise can make it far too light.", "In reality an actinide's 5f bands are much changed by spin–orbit coupling and by correlation, which are left out, so the figures for any edge that is made of them are only a rough guide.", "Coordinates of k are in the reciprocal axes of the conventional cell.", "The remaining notes are on the crystal's structure and ground state.", "Nearly all the compounds of Cm from which the hull is built are copies of like elements' compounds, so a missing competing phase is likelier than usual.", "r²SCAN binds monovalent Cu in oxides too weakly against divalent Cu and the metal, by about 0.1 eV for each Cu atom in our test against measurement. So it makes Cu₂O unstable against CuO and Cu, though the real one is stable.", "r²SCAN can choose the wrong magnetic order, or give one to a crystal that really has none."], "caution": "Some of these results are doubtful; see the notes after them.", "structure": {"cell": {"a": 5.849, "b": 9.643, "c": 9.588}, "sites": [["Ba", "4d", 0, 0.2478, 0], ["La", "2b", 0.5, 0, 0.4203], ["La", "4e", 0.5, 0.1743, 0.7479], ["Cu", "2a", 0, 0, 0.2448], ["Cu", "2a", 0, 0, 0.7509], ["Cm", "2b", 0.5, 0, 0.0729], ["O", "4c", 0.2374, 0, 0.61], ["O", "4c", 0.2388, 0, 0.892], ["O", "4e", 0.5, 0.2476, 0.9964], ["O", "8f", 0.2395, 0.1377, 0.2433]], "relaxed_in": "r²SCAN", "starting_structure": "a guess, made by putting other elements into another crystal's structure, with its cell estimated from like compounds, by learned potentials and a fit to DFT's volumes"}, "values": {"electron_mass_mₑ": 9.8, "electron_masses_by_direction_mₑ": {"along c": 6.3, "along a": 7.3, "along b": "over 50"}, "electron_density_of_states_mass_mₑ": 7.1, "effective_density_of_conduction_states_at_300_K_per_cm3": 4.8e+20, "conduction_bottom_at": "near k = (0.5, 0.03, 0.57)", "distance_to_the_next_conduction_band_of_its_spin_eV": 0.09, "distance_to_the_conduction_bottom_of_the_other_spin_eV": 1.03, "hole_mass_mₑ": 6.9, "hole_masses_by_direction_mₑ": {"along a": 4.5, "along b": 6.0, "along c": 21}, "hole_density_of_states_mass_mₑ": 3.4, "effective_density_of_valence_states_at_300_K_per_cm3": 1.6e+20, "valence_top_at": "zone-boundary point k = (0.5, 0, 0)", "distance_to_the_next_valence_band_of_its_spin_eV": 0.1, "distance_to_the_valence_top_of_the_other_spin_eV": 0.52}, "ground_state": {"method": "r²SCAN", "program": "dft", "energy_above_hull_meV_per_atom": 2, "magnetic_order": "ferrimagnetic", "kind_of_order_is_decided_in_this_method": false}, "notes_on_the_results": {"notes": ["Electrons, whose edge lies at a point near k = (0.5, 0.03, 0.57): 6.26 mₑ along c, 7.32 along a and 89 along b, with a harmonic mean of 9.76. Their density-of-states mass, that of one band with both spins which would hold as many carriers as all their valleys do, is 7.15 mₑ. At the edge's own wavevector, the next band of its spin lies 0.27 eV higher. Among the states within 0.1 eV of the edge, that vertical distance falls to about 0.09 eV. The other spin's edge lies about 1.03 eV higher.", "The gap of these bands, 1.39 eV, is well under HSE06's, 3.44, so their edges may be other states than the real ones, or have other shapes.", "The remaining notes are on the crystal's structure and ground state.", "The magnetic order is undecided, since the lowest states are too close to rank with confidence.", "Without a U, the gap in r²SCAN of a compound with moments on an open d shell can be several times too narrow."], "on_the_method": {"known_error": "We have no test on magnets or on bands as narrow as its electrons' and holes', whose masses depend strongly on the functional, and whose real carriers often hop as small polarons."}}, "run_times": {"this_property": ["r²SCAN single point with band energies, 5 runs (18 atoms, 144 k-points, spin-polarised): from 59 s (bands at 1 k-point) to 5.9 min (bands at 320 k-points) on 16 vCPUs (Intel Xeon), summing to 16 min.", "BoltzTraP2, band interpolation and Boltzmann transport (18 atoms, 4 bands, 199 irreducible k-points): 3 s on 4 vCPUs (AMD EPYC).", "Together these used 4.2 vCPU-hours."]}}